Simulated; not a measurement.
{"formula": "Hf3V8Mo", "space_group": "R3m", "property": "relaxed structure and formation energy", "method": {"name": "r²SCAN", "program": "dft", "known_error": "On magnetic metals in our tests, it missed measured formation enthalpies by 0.08 eV per atom and volumes by 2% on average. Its competing phases and elements may have used any of our builds. Put on one zero, their energies agreed within 0.13 meV per atom in nine of ten, but about one magnetic run in fifty ended in another state."}, "notes": ["A learned potential took the relaxation's first steps, and DFT finished it. No distortion of lower symmetry was looked for, except any that an order of spins or orbitals brings, so the crystal may be unstable against one.", "The values with spin–orbit coupling rest on a further run, with no atom moved and the spins started along c. All the others leave it out.", "The hull is built from a list of measured and predicted phases of these elements, in the same method. Most of those were relaxed by a learned potential and then loosely by DFT, which in a few left the potential's cell as it was.", "In our tests the cohesive energies of 22 transition metals missed by 0.4 eV per atom on average, and a compound carries its elements' errors in proportion.", "The states at the Fermi level are averaged over about 0.1 eV.", "A label such as Hf1 counts that element's sites, in the structure's order.", "The formation energy is relative to hcp Hf, bcc V and bcc Mo.", "Our list of phases has no other structure of this formula, so none was compared.", "A non-collinear magnetic order, of which none was calculated, may be lower.", "r²SCAN can give a metal moments that are too large, or that the real one lacks, and can choose the wrong order."], "structure": {"cell": {"a": 5.08, "c": 25.276}, "sites": [["Hf", "3a", 0, 0, 0], ["Hf", "3a", 0, 0, 0.1262], ["Hf", "3a", 0, 0, 0.5041], ["V", "3a", 0, 0, 0.3133], ["V", "3a", 0, 0, 0.8151], ["V", "9b", 0.1647, 0.8353, 0.9003], ["V", "9b", 0.1682, 0.8318, 0.3942], ["Mo", "3a", 0, 0, 0.6271]], "relaxed_in": "r²SCAN", "before_relaxation": {"source": "a calculated one from the Alexandria database", "space_group": "R3m", "cell": {"a": 5.089, "c": 25.358}, "sites": [["Hf", "3a", 0, 0, 0], ["Hf", "3a", 0, 0, 0.1265], ["Hf", "3a", 0, 0, 0.5039], ["V", "3a", 0, 0, 0.3134], ["V", "3a", 0, 0, 0.8157], ["V", "9b", 0.1656, 0.8344, 0.8996], ["V", "9b", 0.1677, 0.8323, 0.3951], ["Mo", "3a", 0, 0, 0.6267]]}}, "values": {"formation_energy_eV_per_atom": 0.02, "energy_above_hull_meV_per_atom": 63, "cohesive_energy_eV_per_atom": 5.15, "band_gap_eV": 0.0, "states_at_fermi_level_per_eV_per_atom": 1.45, "unenhanced_sommerfeld_coefficient_mJ_per_K2_per_mol_of_atoms": 3.42, "density_g_per_cm3": 9.16, "volume_Å3_per_atom": 15.69, "magnetic_order": "ferromagnetic", "kind_of_order_is_decided_in_this_method": true, "net_moment_μB_per_formula_unit": 3.32, "formation_energy_with_spin_orbit_eV_per_atom": 0.014, "band_gap_with_spin_orbit_eV": 0.0, "states_at_fermi_level_with_spin_orbit_per_eV_per_atom": 1.47, "dimensions_of_bonding": 3, "is_polar": true, "nearest_neighbours_Å": {"V–V": 2.5, "Hf–V": 2.91, "V–Mo": 2.93}, "neighbours": {"Hf1": "12 V (3 at 2.91, 6 at 2.97 and 3 at 2.98 Å), 3 Mo at 3.10 Å and 1 Hf at 3.19 Å", "Hf2": "12 V (3 at 2.99, 6 at 3.03 and 3 at 3.09 Å) and 4 Hf (3 at 3.14 and 1 at 3.19 Å)", "Hf3": "12 V (3 at 2.99, 6 at 3.00 and 3 at 3.15 Å), 1 Mo at 3.11 Å and 3 Hf at 3.14 Å", "V1": "6 V (3 at 2.50 and 3 at 2.52 Å), 3 Mo at 2.97 Å and 3 Hf at 2.98 Å [icosahedron]", "V2": "6 V (3 at 2.60 and 3 at 2.65 Å) and 6 Hf at 2.99 Å [icosahedron]", "V3": "6 V at 2.50 to 2.60 Å, 4 Hf (1 at 2.91, 2 at 3.00 and 1 at 3.09 Å) and 2 Mo at 2.96 Å [icosahedron]", "V4": "6 V (3 at 2.52, 2 at 2.56 and 1 at 2.65 Å), 1 Mo at 2.93 Å and 5 Hf (2 at 2.97, 2 at 3.03 and 1 at 3.15 Å) [icosahedron]", "Mo": "12 V (3 at 2.93, 6 at 2.96 and 3 at 2.97 Å) and 4 Hf (3 at 3.10 and 1 at 3.11 Å)"}, "lowest_mixture_of_other_formulas": [{"formula": "V14Mo", "space_group": "P-1", "share_of_atoms": 0.673, "formation_energy_eV_per_atom": -0.04, "structure_is_from": "our own calculations"}, {"formula": "Hf", "share_of_atoms": 0.211}, {"formula": "HfVMo", "space_group": "Imma", "share_of_atoms": 0.115, "formation_energy_eV_per_atom": -0.141, "structure_is_by_analogy": true}], "energy_above_that_mixture_meV_per_atom": 63}, "run_times": {"relaxation_and_ground_state": ["The learned potential PET-OMat, first guess at the structure, which DFT may not use (12 atoms): 9 s on 4 vCPUs (AMD EPYC).", "r²SCAN single point, 9 runs (12 atoms): from 14 s (49 k-points, spin-polarised) to 85 s (196 k-points, spin-polarised, light settings) on 4 vCPUs, summing to 7.7 min.", "r²SCAN single point, 40 runs (spin-polarised): from 19 s (12 atoms, 196 k-points, light settings) to 9.8 min (12 atoms, 512 k-points) on 16 vCPUs, summing to 47 min.", "r²SCAN relaxation, 2 runs (spin-polarised, 6 steps): 61 s (12 atoms, 242 k-points) and 86 s (24 atoms, 121 k-points) on 16 vCPUs (Intel Xeon).", "r²SCAN single point, 6 runs (12 atoms, 196 k-points, spin-polarised, light settings): 98 s to 5.0 min each on 16 vCPUs, summing to 17 min.", "r²SCAN single point (12 atoms, 196 k-points, spin-polarised, light settings): 3.4 min on 4 vCPUs (Intel Xeon).", "r²SCAN single point with band energies (12 atoms, 512 k-points, bands at 150 k-points, spin-polarised): 59 s on 16 vCPUs (Intel Xeon).", "r²SCAN single point with density of states (12 atoms, 108 k-points, 864-point k-mesh for the density of states, spin-polarised): 30 s on 16 vCPUs (Intel Xeon).", "r²SCAN+SOC single point with density of states (12 atoms, 108 k-points, 864-point k-mesh for the density of states): 2.1 min on 16 vCPUs (Intel Xeon).", "Together these used 19 vCPU-hours."]}}